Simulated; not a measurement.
{"formula": "Zr2Co3", "space_group": "Immm", "property": "plasma frequency and Fermi velocity", "method": {"name": "r²SCAN", "program": "The DFT code and BoltzTraP2 26.3.1", "known_error": "In our tests on 28 metals, its plasma frequencies missed the measured ones by 13% in the median and were mostly too high, most of all in the magnets Fe and FeSn, at 1.7 and 2.6 times the measured."}, "notes": ["BoltzTraP2 interpolated the bands from 1013 irreducible k-points. The sums over the Fermi surface are at 300 K, without spin–orbit coupling, averaged over magnetic domains. The plasma frequency is Drude's, unscreened. All electrons are taken to have one mean free path λ, which isn't calculated. Correlations that make electrons heavier are left out.", "These are the figures of the magnetic order that is given, and can change much with that order.", "The remaining notes are on the crystal's structure and ground state.", "r²SCAN puts the magnetic metals Cr, Fe and Co too low in energy beside many of their compounds, so one that has been made can seem unstable, most of all where that element is among its competing phases.", "r²SCAN can give a metal moments that are too large, or that the real one lacks, and can choose the wrong order."], "caution": "The crystal's structure or ground state is in some doubt; see the notes after the results.", "structure": {"cell": {"a": 3.774, "b": 5.184, "c": 7.876}, "sites": [["Zr", "4i", 0, 0, 0.2997], ["Co", "2b", 0, 0.5, 0.5], ["Co", "4g", 0, 0.2576, 0]], "relaxed_in": "r²SCAN", "starting_structure": "a calculated one from the Alexandria database"}, "values": {"plasma_frequency_eV": 2.61, "rms_fermi_velocity_1e5_m_per_s": 2.08, "resistivity_times_mean_free_path_1e-16_ohm_m2": 16.9, "lowest_plasma_frequency_eV": 2.05, "highest_plasma_frequency_eV": 3.26, "resistivity_times_mean_free_path_along_best_axis_1e-16_ohm_m2": 12.7, "resistivity_times_mean_free_path_along_worst_axis_1e-16_ohm_m2": 23.1}, "ground_state": {"method": "r²SCAN", "program": "dft", "energy_above_hull_meV_per_atom": 100, "magnetic_order": "antiferromagnetic"}, "notes_on_the_results": {"notes": ["The plasma frequency is 3.26 eV along a, 2.35 along c and 2.05 along b, with a root mean square of 2.61. On their own k-mesh, these sums have 0.93 states per eV and atom at the Fermi level.", "The resistivity times λ is 12.7 × 10⁻¹⁶ Ω m² along a, 18.1 along c and 23.1 along b, with a harmonic mean of 16.9.", "The remaining notes are on the crystal's structure and ground state.", "In its magnetic order, a distortion strains the crystal by up to 1.1% and shifts atoms by up to 0.01 Å, which is averaged out in the structure that is given."]}, "run_times": {"this_property": ["r²SCAN single point with band energies, 6 runs (10 atoms, 540 k-points, spin-polarised): from 19 s (bands at 320 k-points) to 72 s (bands at 506 k-points) on 16 vCPUs, summing to 5.0 min.", "BoltzTraP2, band interpolation and Boltzmann transport, 3 runs (10 atoms, 16 bands): from 5 s (148 irreducible k-points) to 12 s (1,013 irreducible k-points) on 4 vCPUs (AMD EPYC), summing to 23 s.", "Together these used 81 vCPU-minutes."]}}